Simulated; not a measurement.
{"formula": "CrP4O12", "space_group": "P2_1", "property": "relaxed structure and formation energy", "method": {"name": "r²SCAN+U (U = 1 eV on Cr)", "program": "dft", "known_error": "On oxides and halides with a U in our tests, it missed measured formation enthalpies by 0.03 eV per atom and volumes by 1% on average. Its competing phases and elements may have used any of our builds. Put on one zero, their energies agreed within 0.13 meV per atom in nine of ten, but about one magnetic run in fifty ended in another state."}, "notes": ["The hull is built from a list of measured and predicted phases of these elements, in the same method. Most of those were relaxed by a learned potential and then loosely by DFT, which in a few left the potential's cell as it was.", "The energies of the metals with a U, and of O₂, F₂ and Cl₂, each have a shift that is fitted to measured formation enthalpies.", "A label such as P1 counts that element's sites, in the structure's order.", "The formation energy is relative to Cr's fitted energy, black P (measured enthalpies usually start from red P or else from white P, which lies higher) and O₂'s fitted energy.", "r²SCAN+U can choose the wrong magnetic order, or give one to a crystal that really has none."], "caution": "Some of these results are doubtful; see the notes after them.", "structure": {"cell": {"a": 5.076, "b": 13.355, "c": 7.351, "beta": 101.32}, "sites": [["Cr", "2a", 0.0027, -0.0011, 0.0082], ["P", "2a", 0.2826, 0.5918, 0.364], ["P", "2a", 0.3788, 0.9476, 0.4013], ["P", "2a", 0.472, 0.363, 0.9313], ["P", "2a", 0.4756, 0.1359, 0.9434], ["O", "2a", 0.1308, 0.6819, 0.3876], ["O", "2a", 0.126, 0.5081, 0.2442], ["O", "2a", 0.1433, 0.9924, 0.2629], ["O", "2a", 0.1981, 0.378, 0.9765], ["O", "2a", 0.2055, 0.1213, 0.9932], ["O", "2a", 0.2956, 0.5791, 0.942], ["O", "2a", 0.3268, 0.8971, 0.5653], ["O", "2a", 0.3036, 0.923, 0.9592], ["O", "2a", 0.419, 0.5415, 0.553], ["O", "2a", 0.448, 0.7501, 0.0317], ["O", "2a", 0.4541, 0.378, 0.7165], ["O", "2a", 0.4595, 0.1143, 0.7303]], "relaxed_in": "r²SCAN+U (U = 1 eV on Cr)", "before_relaxation": {"source": "a calculated one from the Materials Project", "space_group": "P2_1", "cell": {"a": 5.159, "b": 13.568, "c": 7.443, "beta": 100.53}, "sites": [["Cr", "2a", 0.0034, 0, 0.007], ["P", "2a", 0.2814, 0.5889, 0.3698], ["P", "2a", 0.367, 0.9453, 0.3986], ["P", "2a", 0.4756, 0.3633, 0.9333], ["P", "2a", 0.4808, 0.1377, 0.9427], ["O", "2a", 0.1254, 0.6747, 0.4101], ["O", "2a", 0.1271, 0.5079, 0.2482], ["O", "2a", 0.1418, 0.9934, 0.2629], ["O", "2a", 0.2031, 0.3789, 0.976], ["O", "2a", 0.2107, 0.122, 0.9884], ["O", "2a", 0.2947, 0.5813, 0.9441], ["O", "2a", 0.3036, 0.8933, 0.5578], ["O", "2a", 0.304, 0.9227, 0.9577], ["O", "2a", 0.4267, 0.536, 0.5507], ["O", "2a", 0.4469, 0.7511, 0.0276], ["O", "2a", 0.4664, 0.3759, 0.719], ["O", "2a", 0.4714, 0.1189, 0.7291]]}}, "values": {"formation_energy_eV_per_atom": -2.252, "energy_above_hull_meV_per_atom": 65, "band_gap_eV": 0.76, "gap_is_direct": false, "least_direct_gap_eV": 0.78, "density_g_per_cm3": 2.5, "volume_Å3_per_atom": 14.37, "magnetic_order": "ferromagnetic", "kind_of_order_is_decided_in_this_method": false, "net_moment_μB_per_formula_unit": 2.0, "dimensions_of_bonding": 3, "is_polar": true, "nearest_neighbours_Å": {"P–O": 1.45, "Cr–O": 1.85}, "neighbours": {"Cr": "6 O at 1.85 to 1.95 Å [CrO₆ octahedron]", "P1, P2, P3 and P4": "4 O at 1.45 to 1.63 Å", "O1 and O7": "1 P at 1.45 to 1.46 Å", "O2, O3, O4, O5, O6 and O8": "1 P at 1.49 to 1.54 Å and 1 Cr at 1.85 to 1.95 Å (P–O–Cr 130 to 141°)", "O9, O10, O11 and O12": "2 P at 1.57 to 1.63 Å (125 to 149° apart)"}, "lowest_mixture_of_other_formulas": [{"formula": "CrP3O9", "space_group": "P2_1/c", "share_of_atoms": 0.765, "formation_energy_eV_per_atom": -2.431, "structure_is_from": "the Materials Project"}, {"formula": "P2O5", "space_group": "Pnma", "share_of_atoms": 0.206, "formation_energy_eV_per_atom": -2.224, "structure_is_from": "the Materials Project"}, {"formula": "O2", "share_of_atoms": 0.029}], "energy_above_that_mixture_meV_per_atom": 65}, "notes_on_the_results": {"notes": ["DFT reaches this structure both by itself and after a learned potential has taken the relaxation's first steps. No distortion of lower symmetry was looked for, except any that an order of spins or orbitals brings, so the crystal may be unstable against one.", "The lowest orders that were compared lie within 1 meV per magnetic atom of each other, so in this method the crystal would order only below about 10 K, if at all, unless other pairs of spins couple more strongly.", "Through its 6 O, Cr shares corners with 6 P. Through their 4 O, P1 and P2 each share corners with 1 Cr and 2 P (P–O–P 125 to 132°). Through their 4 O, P3 and P4 each share corners with 2 Cr and 2 P (P–O–P 125 to 149°).", "No other structure of this formula was found to lie lower.", "The magnetic order is undecided, since the lowest states are too close to rank with confidence.", "Occupations of the d shells' natural orbitals, out of 1 for each spin, with U = 1 eV on Cr: Cr, majority 0.97 × 2, 0.50, 0.37, 0.32 and minority 0.30, 0.27, 0.17, 0.12, 0.11.", "The electrons with a U may settle in several states, and this is the lowest that a search found in this cell.", "The band gap is indirect, from a point near k = (0.15, 0, −0.07) to the zone-boundary point k = (0, 0, 0.5). Both edges of the gap belong to the majority spin. The least direct gap within one spin lies at a point near k = (0.15, 0, −0.06). Here k is in the reciprocal axes of the conventional cell.", "In our tests on oxides of tetravalent or pentavalent Cr, so narrow a gap in r²SCAN with a U was typically a quarter of HSE06's. So it may be several times too narrow, though the only one that we could set against measurement was too wide."]}, "run_times": {"relaxation_and_ground_state": ["The learned potential PET-OMat, first guess at the structure, which DFT may not use (34 atoms): 25 s on 4 vCPUs (AMD EPYC).", "r²SCAN+U single point, 30 runs (spin-polarised): from 11 s (34 atoms, 24 k-points) to 1.8 min (34 atoms, 80 k-points) on 16 vCPUs, summing to 16 min.", "r²SCAN+U single point, 3 runs (34 atoms, light settings): from 19 s to 25 s (both of those: 12 k-points, spin-polarised) on 4 vCPUs (Intel Xeon), summing to 64 s.", "r²SCAN+U search for the lowest filling of the orbitals, 3 runs (34 atoms, 6 k-points, spin-polarised, light settings): 29 to 76 s each on 4 vCPUs (Intel Xeon), summing to 2.5 min.", "r²SCAN+U relaxation, 2 runs (34 atoms, spin-polarised): 55 s (24 k-points, 8 steps) and 74 s (40 k-points, 10 steps) on 16 vCPUs.", "r²SCAN+U single point with band energies, 2 runs (34 atoms, 80 k-points, spin-polarised): 54 s (bands at 37 k-points) and 4.4 min (bands at 126 k-points) on 16 vCPUs.", "Together these used 6.5 vCPU-hours."]}}